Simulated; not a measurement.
{"material": "amorphous GaLaO₃ on monolayer WSe₂", "family": "amorphous insulators on monolayer channels", "design": {"channel": "WSe2", "host": "Ga", "guest": "La", "share": 0.5, "nitrogen": 0}, "what": "one cell of amorphous GaLaO₃", "formula": "Ga21La21O63", "method": "Quenched from the melt with the learned potential PET-MAD, which also gave the vibrations, and relaxed with its cell in r²SCAN (our DFT code). The gap with vibrations is from one snapshot, so its difference from the gap at rest is noisy. A gap is at Γ. It passes over one filled level for every 20 anions, and up to as many empty ones that are spread over fewer than ten atoms. The optical permittivity is from r²SCAN in VASP.", "check_against_measurements": {"summary": "This method failed its check, against 20 barriers for holes by photoemission on MoS₂ and WS₂ of one or more layers. A change of insulator was 1.31 eV off (root mean square), where 0.5 was allowed and predicting no change gives 1.28. The values were 1.0 eV off, and the worst, one each of TiO₂ and ZnO, 2.5 eV. Three changes of channel on silica were 0.95 eV off, against 0.57. Six conduction edges by internal photoemission were from 0.4 eV too low to 1.4 eV too high. These figures are from before hydrogen was tethered to the anions in the melt. The channel's gap, which the barrier for electrons subtracts, is unchecked, as are the density, the permittivity and the bonds.", "properties": {}}, "caveats": ["By our own rule, a cell is partly crystallised if its cations' strongest Bragg peak is over half a perfect crystal's. Glassy ones have 0.15 to 0.4 of it, and some lie between.", "The hybrid's gaps of these glasses can miss those of real films by about 2 eV either way. Silica's is 9.9 eV against a measured 8.9 (Afanas'ev and Stesmans, 2000)."], "quench_ps": 14.4, "partly_crystallised": false, "density_g_cm3": 5.572, "optical_permittivity_zz": 3.756, "gap_ev": {"r2scan": 3.45, "hse06": 4.458, "dielectric_dependent_pbe0": 5.338, "dielectric_dependent_pbe0_with_vibrations": 5.004}, "cations": {"Ga": {"anions_around": 4.143, "median_bond_angstrom": 1.857}, "La": {"anions_around": 6.619, "median_bond_angstrom": 2.487}}, "largest_force_left_ev_angstrom": 0.036, "structure_from_learned_potential": {"lattice_angstrom": [[11.715, 0.0, 0.0], [0.0, 11.715, 0.0], [0.0, 0.0, 11.715]], "sites_fractional": [["O", 0.2211, 0.9719, 0.4582], ["La", 0.1126, 0.6079, 0.0828], ["O", 0.8333, 0.4766, 0.7862], ["O", 0.7522, 0.7641, 0.5845], ["O", 0.6377, 0.6396, 0.7829], ["O", 0.6889, 0.7594, 0.3469], ["Ga", 0.7876, 0.6203, 0.8292], ["Ga", 0.1059, 0.5945, 0.5386], ["La", 0.5141, 0.8772, 0.3163], ["Ga", 0.4018, 0.6304, 0.461], ["Ga", 0.6709, 0.2419, 0.779], ["Ga", 0.771, 0.6711, 0.4601], ["Ga", 0.7603, 0.8949, 0.297], ["O", 0.2991, 0.8921, 0.6653], ["O", 0.0373, 0.7426, 0.5403], ["O", 0.0697, 0.5135, 0.9169], ["Ga", 0.9657, 0.4264, 0.8488], ["O", 0.6181, 0.1003, 0.7413], ["O", 0.4312, 0.5829, 0.2931], ["La", 0.8055, 0.6778, 0.1692], ["O", 0.7959, 0.9671, 0.9311], ["O", 0.8636, 0.1789, 0.1611], ["La", 0.5969, 0.7853, 0.9494], ["Ga", 0.0059, 0.7277, 0.6969], ["O", 0.4125, 0.1237, 0.6021], ["O", 0.1252, 0.1346, 0.2928], ["O", 0.7802, 0.6055, 0.986], ["O", 0.7487, 0.2844, 0.4355], ["O", 0.025, 0.3328, 0.7344], ["La", 0.8367, 0.3792, 0.5872], ["La", 0.4478, 0.0022, 0.7607], ["Ga", 0.9538, 0.2037, 0.8044], ["O", 0.2059, 0.2875, 0.9448], ["La", 0.7802, 0.9778, 0.7172], ["O", 0.7699, 0.0459, 0.5368], ["O", 0.3612, 0.3557, 0.6903], ["O", 0.7174, 0.5269, 0.4956], ["O", 0.1804, 0.8958, 0.2181], ["Ga", 0.3507, 0.8953, 0.5173], ["O", 0.2094, 0.1582, 0.7302], ["La", 0.2634, 0.7445, 0.7978], ["O", 0.3155, 0.5912, 0.0667], ["La", 0.7924, 0.4047, 0.045], ["La", 0.0499, 0.2381, 0.128], ["O", 0.4251, 0.3821, 0.9881], ["La", 0.2635, 0.4379, 0.3352], ["O", 0.4604, 0.4766, 0.4767], ["Ga", 0.9818, 0.4992, 0.3314], ["O", 0.5134, 0.2395, 0.3603], ["O", 0.4156, 0.8325, 0.8968], ["Ga", 0.445, 0.1746, 0.2379], ["O", 0.7156, 0.8652, 0.1409], ["O", 0.3512, 0.0682, 0.922], ["La", 0.3016, 0.9211, 0.055], ["O", 0.0836, 0.8498, 0.7591], ["O", 0.4856, 0.6829, 0.5951], ["O", 0.3594, 0.7763, 0.4123], ["O", 0.453, 0.8068, 0.1377], ["O", 0.3408, 0.2855, 0.1992], ["O", 0.1149, 0.5872, 0.2968], ["Ga", 0.225, 0.0154, 0.3077], ["O", 0.1113, 0.6028, 0.7014], ["O", 0.6357, 0.3346, 0.6585], ["O", 0.9977, 0.4886, 0.4961], ["O", 0.3648, 0.5592, 0.8189], ["O", 0.4993, 0.9455, 0.5018], ["Ga", 0.217, 0.139, 0.8917], ["La", 0.6089, 0.4144, 0.356], ["Ga", 0.6155, 0.7456, 0.6581], ["La", 0.7243, 0.0672, 0.0834], ["O", 0.8899, 0.6465, 0.3558], ["O", 0.9754, 0.7521, 0.1324], ["Ga", 0.1032, 0.2314, 0.421], ["La", 0.0542, 0.7895, 0.3316], ["O", 0.3752, 0.0335, 0.2544], ["Ga", 0.4317, 0.6533, 0.1562], ["O", 0.6306, 0.3855, 0.1493], ["Ga", 0.4226, 0.5398, 0.96], ["O", 0.9041, 0.4836, 0.1869], ["O", 0.2543, 0.5683, 0.4998], ["O", 0.0402, 0.341, 0.3247], ["Ga", 0.5484, 0.2997, 0.0451], ["La", 0.5928, 0.1349, 0.5136], ["O", 0.2342, 0.2865, 0.4852], ["Ga", 0.3086, 0.2316, 0.6137], ["O", 0.1189, 0.0631, 0.9936], ["O", 0.8865, 0.738, 0.7965], ["O", 0.5336, 0.1567, 0.1065], ["O", 0.1694, 0.4144, 0.139], ["O", 0.6731, 0.0265, 0.3057], ["O", 0.1727, 0.7896, 0.9697], ["La", 0.9973, 0.9017, 0.942], ["O", 0.9367, 0.2934, 0.9416], ["O", 0.9063, 0.9234, 0.3311], ["O", 0.8182, 0.2158, 0.7315], ["La", 0.8616, 0.1249, 0.3813], ["La", 0.2064, 0.4223, 0.7765], ["Ga", 0.2886, 0.3465, 0.0655], ["O", 0.9836, 0.0538, 0.7857], ["O", 0.5383, 0.6112, 0.0369], ["O", 0.6598, 0.2778, 0.9326], ["La", 0.1142, 0.0074, 0.6334], ["O", 0.0117, 0.153, 0.5181], ["O", 0.6093, 0.868, 0.7582], ["La", 0.5115, 0.486, 0.6672]]}, "structure_after_r2scan": {"lattice_angstrom": [[12.085, -0.125, -0.162], [-0.125, 11.614, 0.041], [-0.162, 0.041, 11.446]], "sites_fractional": [["O", 0.2267, 0.9813, 0.4602], ["La", 0.1108, 0.6013, 0.0936], ["O", 0.8461, 0.485, 0.7644], ["O", 0.7497, 0.7655, 0.579], ["O", 0.6439, 0.6328, 0.7822], ["O", 0.6833, 0.7592, 0.3308], ["Ga", 0.7918, 0.6161, 0.8264], ["Ga", 0.1116, 0.6076, 0.5285], ["La", 0.5155, 0.883, 0.3262], ["Ga", 0.398, 0.6317, 0.4629], ["Ga", 0.6818, 0.2424, 0.7833], ["Ga", 0.766, 0.6764, 0.4489], ["Ga", 0.7526, 0.8895, 0.2659], ["O", 0.3014, 0.89, 0.6707], ["O", 0.0451, 0.7575, 0.5413], ["O", 0.0701, 0.5104, 0.9212], ["Ga", 0.9646, 0.4277, 0.8444], ["O", 0.6266, 0.0957, 0.7608], ["O", 0.4241, 0.5779, 0.302], ["La", 0.8125, 0.6697, 0.1575], ["O", 0.819, 0.9765, 0.9287], ["O", 0.8564, 0.1892, 0.1507], ["La", 0.5934, 0.7767, 0.9478], ["Ga", 0.0092, 0.7269, 0.7005], ["O", 0.4104, 0.1294, 0.6175], ["O", 0.1534, 0.1606, 0.2876], ["O", 0.7858, 0.5786, 0.9823], ["O", 0.7363, 0.2844, 0.4338], ["O", 0.0241, 0.3344, 0.7283], ["La", 0.8341, 0.3908, 0.575], ["La", 0.4523, 0.0001, 0.7688], ["Ga", 0.9538, 0.2021, 0.7929], ["O", 0.2131, 0.2988, 0.9563], ["La", 0.7815, 0.9742, 0.7127], ["O", 0.7512, 0.0451, 0.5296], ["O", 0.3531, 0.3565, 0.7008], ["O", 0.714, 0.5288, 0.4792], ["O", 0.168, 0.9125, 0.2171], ["Ga", 0.3484, 0.9001, 0.52], ["O", 0.2008, 0.162, 0.736], ["La", 0.262, 0.7429, 0.8055], ["O", 0.3176, 0.549, 0.0686], ["La", 0.806, 0.38, 0.0675], ["La", 0.0585, 0.2364, 0.1198], ["O", 0.4351, 0.3745, 0.9733], ["La", 0.2704, 0.4261, 0.356], ["O", 0.4463, 0.4629, 0.4813], ["Ga", 0.9856, 0.4975, 0.3375], ["O", 0.5109, 0.2285, 0.3665], ["O", 0.4189, 0.8352, 0.9041], ["Ga", 0.4477, 0.1779, 0.2313], ["O", 0.7119, 0.8504, 0.1088], ["O", 0.346, 0.0661, 0.9231], ["La", 0.303, 0.9206, 0.0631], ["O", 0.0874, 0.8476, 0.7718], ["O", 0.4968, 0.6742, 0.5869], ["O", 0.3593, 0.7804, 0.4153], ["O", 0.4364, 0.7986, 0.155], ["O", 0.3727, 0.3145, 0.203], ["O", 0.1137, 0.5947, 0.3196], ["Ga", 0.2297, 0.0272, 0.3074], ["O", 0.1134, 0.608, 0.7], ["O", 0.6298, 0.3338, 0.6638], ["O", 0.9965, 0.5004, 0.503], ["O", 0.367, 0.5668, 0.815], ["O", 0.4938, 0.9524, 0.5098], ["Ga", 0.2227, 0.1492, 0.899], ["La", 0.5923, 0.4138, 0.3543], ["Ga", 0.6204, 0.7406, 0.6556], ["La", 0.7216, 0.071, 0.0625], ["O", 0.8867, 0.6545, 0.3531], ["O", 0.9777, 0.7522, 0.1209], ["Ga", 0.093, 0.2243, 0.4232], ["La", 0.0418, 0.8052, 0.3277], ["O", 0.3737, 0.0373, 0.2485], ["Ga", 0.4244, 0.6433, 0.1597], ["O", 0.6357, 0.3904, 0.1525], ["Ga", 0.4282, 0.5309, 0.9544], ["O", 0.9272, 0.4934, 0.1826], ["O", 0.2584, 0.5709, 0.5146], ["O", 0.004, 0.3276, 0.3425], ["Ga", 0.554, 0.3046, 0.0429], ["La", 0.5888, 0.1486, 0.5317], ["O", 0.2168, 0.2843, 0.5014], ["Ga", 0.302, 0.2279, 0.6267], ["O", 0.1192, 0.0738, 0.9946], ["O", 0.8887, 0.7384, 0.7944], ["O", 0.5345, 0.1589, 0.1022], ["O", 0.1688, 0.4028, 0.1635], ["O", 0.6726, 0.0212, 0.2734], ["O", 0.1849, 0.7759, 0.9857], ["La", 0.0008, 0.9026, 0.9496], ["O", 0.9372, 0.2917, 0.9345], ["O", 0.8938, 0.9274, 0.3033], ["O", 0.8185, 0.2201, 0.7204], ["La", 0.8429, 0.1275, 0.374], ["La", 0.1994, 0.427, 0.7701], ["Ga", 0.2962, 0.3731, 0.0757], ["O", 0.9794, 0.0517, 0.7714], ["O", 0.5301, 0.6104, 0.0444], ["O", 0.6712, 0.2729, 0.9407], ["La", 0.1155, 0.0005, 0.6345], ["O", 0.0097, 0.1168, 0.4976], ["O", 0.6114, 0.8627, 0.7574], ["La", 0.5035, 0.4797, 0.6737]]}, "run_times": ["r²SCAN and HSE06 on the channel in our DFT code, 2 runs (3 to 12 atoms): 24 to 45 s each on 16 vCPUs (AMD EPYC, Intel Xeon).", "melt, quench and vibrations of the glass with PET-MAD, 6 runs (105 atoms): 1,977 to 2,139 s each on 4 vCPUs (AMD EPYC).", "r²SCAN relaxation of the glass in our DFT code, 6 runs (105 atoms): 121 to 1,697 s each on 16 vCPUs (AMD EPYC).", "levels of the glass in our DFT code, once with HSE06 and twice with dielectric-dependent PBE0, 6 runs (105 atoms): 342 to 593 s each on 16 vCPUs (AMD EPYC, Intel Xeon).", "melt and quench of the film with PET-MAD, 16 runs (137 atoms): 2,317 to 4,117 s each on 4 vCPUs (AMD EPYC).", "relaxation of the sheet on the film with PET-MAD and D3, 16 runs (173 atoms): 213 to 679 s each on 4 vCPUs (AMD EPYC, Intel Xeon).", "r²SCAN+rVV10 relaxation of the stack in our DFT code, 16 runs (173 atoms): 102 to 231 s each on 16 vCPUs (AMD EPYC, Intel Xeon)."]}